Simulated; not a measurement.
{"material": "amorphous SiO₂/largely crystalline HfO₂ with an oxide layer of 75% Sc and 25% Be", "family": "dipole layers between amorphous silica and largely crystalline hafnia", "design": {"dopant": "Be", "codopant": "Sc", "share": 75}, "added_cations_1e14_per_cm2": {"Be": 1.81, "Sc": 5.44}, "method": "Learned potentials made this structure. NEP89 quenched the two films, and PET-MAD relaxed them, and then, with every mass set to 25 u, melted the middle of the stack at 5000 K, held it at 3200 K for 4.5 ps, cooled it to 1400 K in 9 ps and then to 100 K, and relaxed it. r²SCAN at 500 eV (PAW, Γ point, dipole correction) then relaxed it for up to 12 steps, towards 0.12 eV/Å. Atoms tagged 0 stayed where the potentials put them, and those tagged 2 moved as one body. The undoped stacks' and crystalline oxides' values were calculated beforehand in the DFT code, with the same PAW files. A threshold shift is the vacuum step of a blank, which is the same stack with a layer of HfO₂, less this stack's.", "check_against_measurements": "This method missed its check: for six elements, differences between mean shifts were 0.32 V off, where 0.25 was allowed and predicting no change gives 0.44. That supports a large change's direction, and not its size. The other quantities are unchecked. No measured shift was compared for Be. Measured with Sc alone, in other stacks: −0.05 V for a whole film of its oxide, with fixed charge taken out (Adachi et al., ECS Transactions 11(4), 157, 2007).", "limits": "There is no silicon channel, gate metal or fixed charge, and the layer was put at the interface by hand. The potentials have no explicit long-range electrostatics. PET-MAD's energies favour large dipoles more than r²SCAN's do, so it probably exaggerates differences between layers. The slab's free faces can set its gap. The melt's height is fixed by an assumed volume for each oxide, which the added thickness mostly repeats.", "note": "This is one small glass. Its step scatters from glass to glass by 0.6 to 1.2 V, depending on the layer, so only the mean of many is a prediction. A state's shares are as the DFT code divides it among the atoms, and another division would give other shares.", "zero_of_the_shifts": "The blank only adds HfO₂ to HfO₂, which should shift nothing, yet its vacuum step lies 0.26 ± 0.05 V from that of the stack with no layer, for an unknown cause. So the zero of these shifts is unsure by about that much, and those from the blank were mostly more negative than the measured ones. This layer's mean shift is negative from the blank and positive from the stack with no layer, so the calculation doesn't show which way it moves a threshold.", "threshold_shift_of_all_cells_V": {"mean": -0.103, "standard_error": 0.061, "cells": 128, "mean_from_the_stack_with_no_layer": 0.162}, "r2SCAN": {"vacuum_step_hafnia_less_silica_eV": -1.779, "slab_gap_eV": 4.306, "highest_filled_state_shares": {"O": 0.95, "Si": 0.03, "Hf": 0.01, "Sc": 0.01, "Be": 0.0}, "lowest_empty_state_shares": {"O": 0.37, "Si": 0.0, "Hf": 0.54, "Sc": 0.08, "Be": 0.0}, "threshold_shift_V": -0.148, "largest_force_left_eV_per_angstrom": 0.103, "dopants": {"Be": {"effective_coordination_number": 3.44, "oxygen_bond_angstrom": 1.588, "share_of_its_oxygens_on_Si": 0.33, "share_of_its_oxygens_on_Hf": 0.5}, "Sc": {"effective_coordination_number": 4.75, "oxygen_bond_angstrom": 2.059, "share_of_its_oxygens_on_Si": 0.42, "share_of_its_oxygens_on_Hf": 0.62}}, "Si_O_Si_bridges": 41, "oxygens_on_one_Si": 14, "O_O_bonds": 0}, "structure_from_the_learned_potentials": {"cell_angstrom": [10.5, 10.5, 28.0], "elements": "O O O O Si O O Si Si Si O O Si O O O O Si Si O O O O O Si Si O Si O O O O O Si Si Si O Si Si Si Si O O O O O O Si O O O O O O O O O O Si Si Si O O Si O O Si O O O Si O O O O O Hf O O Hf O O O O Hf O O O O O O O Hf O Hf O Hf O O Hf O O Hf Hf Hf Hf O Hf Hf O O Hf O O Hf O O O O O O Hf Hf O Hf O O O O O Hf Hf Hf O O Hf O Hf O O Hf O O O O Sc Sc O O Sc Sc O O O Be Be O O O O Sc O Sc", "tags": "1011010000011000100100010110010101111111100011011001010111101110100100012111122221221221111122111222111211122112121221212111211212122222122112221111111111111111111", "positions_angstrom": [[2.393, 8.171, 9.179], [8.428, 9.501, 7.21], [1.118, 2.622, 9.443], [0.338, 9.759, 15.282], [6.46, 1.243, 5.733], [7.884, 5.993, 11.338], [7.334, 5.438, 5.45], [0.918, 10.482, 6.248], [5.293, 10.36, 7.978], [8.407, 6.592, 5.909], [3.147, 2.494, 5.816], [8.638, 3.987, 13.324], [7.516, 7.623, 11.103], [2.041, 4.934, 5.787], [6.105, 4.55, 7.7], [6.341, 0.931, 7.326], [5.064, 10.462, 9.54], [0.314, 2.493, 8.06], [7.405, 8.448, 7.905], [10.242, 7.957, 9.244], [0.814, 1.424, 6.97], [8.409, 8.034, 5.078], [5.873, 8.886, 7.517], [4.696, 5.427, 9.732], [0.693, 5.272, 6.654], [4.183, 0.461, 10.804], [2.63, 4.304, 10.718], [3.574, 0.929, 5.862], [9.287, 2.164, 8.453], [5.259, 2.837, 9.598], [3.861, 0.274, 7.337], [4.349, 0.834, 15.538], [2.281, 0.068, 5.35], [10.044, 8.962, 10.52], [2.486, 8.414, 10.787], [2.453, 6.266, 15.566], [4.523, 5.234, 12.363], [1.056, 7.9, 8.284], [8.965, 1.42, 9.907], [7.502, 4.816, 12.408], [5.9, 1.134, 15.347], [7.872, 6.982, 7.401], [10.147, 10.115, 5.299], [5.003, 0.852, 5.064], [8.9, 8.438, 11.557], [0.995, 8.877, 11.297], [0.218, 3.897, 7.319], [6.232, 2.297, 10.795], [3.011, 1.537, 10.601], [9.927, 5.966, 5.883], [1.153, 6.205, 7.882], [6.274, 7.946, 12.071], [7.592, 0.254, 5.073], [3.499, 9.573, 11.277], [3.555, 4.084, 7.827], [7.353, 1.41, 10.052], [3.083, 6.994, 11.372], [6.739, 3.581, 11.64], [2.005, 2.798, 10.795], [6.264, 4.364, 6.068], [3.702, 5.475, 11.02], [9.642, 10.424, 9.948], [3.235, 9.25, 17.068], [4.898, 4.13, 8.741], [9.426, 2.133, 11.26], [6.743, 2.852, 5.619], [3.355, 4.049, 6.202], [1.331, 2.739, 12.255], [0.94, 9.397, 7.452], [4.732, 4.597, 5.513], [8.635, 9.6, 5.601], [7.368, 8.188, 9.548], [4.61, 9.536, 21.121], [9.019, 1.392, 14.553], [0.331, 6.338, 17.555], [5.786, 4.545, 15.917], [7.881, 3.108, 15.272], [7.379, 0.79, 22.881], [2.081, 9.534, 20.915], [0.839, 2.536, 22.503], [7.379, 7.792, 22.892], [1.36, 5.098, 15.375], [7.379, 4.285, 22.887], [4.936, 4.29, 22.929], [4.851, 7.961, 17.309], [4.936, 7.784, 22.932], [4.615, 2.538, 21.116], [6.232, 3.842, 18.651], [8.372, 0.772, 19.243], [8.674, 4.342, 19.186], [3.341, 4.427, 19.268], [3.653, 6.084, 14.541], [6.084, 2.537, 22.51], [9.858, 9.536, 21.124], [4.731, 4.437, 17.564], [3.606, 8.873, 13.866], [7.76, 2.574, 18.571], [4.937, 0.789, 22.932], [7.33, 6.045, 20.932], [6.083, 9.536, 22.513], [9.156, 2.607, 17.053], [3.033, 7.763, 19.198], [0.056, 1.134, 16.182], [0.834, 6.037, 22.506], [2.262, 2.48, 18.757], [2.109, 9.629, 18.78], [0.996, 1.077, 18.038], [3.496, 7.786, 21.401], [6.079, 6.037, 22.513], [8.856, 9.887, 16.751], [6.154, 2.453, 14.339], [8.743, 7.788, 21.414], [1.976, 1.092, 15.559], [7.329, 9.538, 20.928], [7.553, 6.015, 18.778], [4.613, 6.039, 21.113], [10.191, 4.29, 22.934], [8.494, 4.869, 16.028], [2.132, 7.79, 22.879], [6.068, 9.244, 18.105], [9.859, 6.04, 21.12], [1.906, 5.924, 18.795], [7.94, 9.426, 18.521], [3.254, 0.761, 19.325], [3.499, 4.288, 21.398], [0.371, 2.979, 15.189], [6.654, 10.321, 14.826], [2.086, 2.539, 20.915], [3.511, 2.808, 17.214], [2.132, 4.284, 22.872], [2.522, 9.662, 15.226], [3.501, 0.787, 21.398], [8.747, 4.289, 21.413], [10.192, 0.788, 22.932], [9.862, 2.54, 21.12], [0.838, 9.534, 22.505], [8.497, 7.723, 19.426], [8.749, 0.788, 21.41], [2.132, 0.785, 22.869], [8.856, 7.835, 14.836], [10.164, 8.038, 16.504], [2.083, 6.043, 20.919], [10.19, 7.785, 22.936], [7.334, 2.542, 20.926], [8.137, 7.192, 17.194], [8.474, 9.807, 14.69], [4.814, 4.246, 14.104], [6.768, 1.834, 16.656], [0.403, 8.913, 18.171], [10.35, 4.445, 16.755], [4.799, 7.408, 13.354], [5.652, 7.593, 15.554], [1.002, 4.057, 18.39], [6.674, 5.495, 13.651], [3.298, 2.007, 15.728], [1.741, 3.675, 14.838], [5.62, 6.327, 18.255], [5.302, 1.28, 11.689], [3.195, 3.247, 14.695], [1.632, 7.673, 15.574], [10.05, 2.544, 12.998], [3.187, 6.073, 17.088], [7.396, 6.52, 15.366]]}, "structure_after_r2SCAN": {"cell_angstrom": [10.5, 10.5, 28.0], "elements": "O O O O Si O O Si Si Si O O Si O O O O Si Si O O O O O Si Si O Si O O O O O Si Si Si O Si Si Si Si O O O O O O Si O O O O O O O O O O Si Si Si O O Si O O Si O O O Si O O O O O Hf O O Hf O O O O Hf O O O O O O O Hf O Hf O Hf O O Hf O O Hf Hf Hf Hf O Hf Hf O O Hf O O Hf O O O O O O Hf Hf O Hf O O O O O Hf Hf Hf O O Hf O Hf O O Hf O O O O Sc Sc O O Sc Sc O O O Be Be O O O O Sc O Sc", "tags": "1011010000011000100100010110010101111111100011011001010111101110100100012111122221221221111122111222111211122112121221212111211212122222122112221111111111111111111", "positions_angstrom": [[2.422, 8.178, 9.145], [8.428, 9.501, 7.21], [1.135, 2.634, 9.429], [0.441, 9.764, 15.079], [6.46, 1.243, 5.733], [7.983, 5.999, 11.236], [7.334, 5.438, 5.45], [0.918, 10.482, 6.248], [5.293, 10.36, 7.978], [8.407, 6.592, 5.909], [3.147, 2.494, 5.816], [8.748, 4.009, 13.209], [7.598, 7.626, 11.062], [2.041, 4.934, 5.787], [6.105, 4.55, 7.7], [6.341, 0.931, 7.326], [5.102, 10.473, 9.539], [0.314, 2.493, 8.06], [7.405, 8.448, 7.905], [10.275, 7.935, 9.242], [0.814, 1.424, 6.97], [8.409, 8.034, 5.078], [5.873, 8.886, 7.517], [4.715, 5.47, 9.666], [0.693, 5.272, 6.654], [4.211, 0.479, 10.786], [2.67, 4.328, 10.653], [3.574, 0.929, 5.862], [9.287, 2.164, 8.453], [5.271, 2.842, 9.597], [3.861, 0.274, 7.337], [4.479, 0.834, 15.377], [2.281, 0.068, 5.35], [10.089, 8.961, 10.493], [2.522, 8.424, 10.748], [2.553, 6.253, 15.399], [4.625, 5.239, 12.246], [1.076, 7.895, 8.267], [8.979, 1.39, 9.879], [7.604, 4.817, 12.298], [6.03, 1.125, 15.211], [7.872, 6.982, 7.401], [10.147, 10.115, 5.299], [5.003, 0.852, 5.064], [8.961, 8.45, 11.548], [1.039, 8.898, 11.27], [0.218, 3.897, 7.319], [6.262, 2.289, 10.77], [3.045, 1.55, 10.554], [9.927, 5.966, 5.883], [1.153, 6.205, 7.882], [6.37, 7.946, 12.033], [7.592, 0.254, 5.073], [3.525, 9.588, 11.235], [3.555, 4.084, 7.827], [7.374, 1.375, 10.058], [3.098, 6.998, 11.326], [6.818, 3.584, 11.564], [2.058, 2.822, 10.748], [6.264, 4.364, 6.068], [3.738, 5.504, 10.958], [9.669, 10.406, 9.905], [3.362, 9.246, 16.878], [4.898, 4.13, 8.741], [9.492, 2.108, 11.204], [6.743, 2.852, 5.619], [3.355, 4.049, 6.202], [1.441, 2.774, 12.233], [0.94, 9.397, 7.452], [4.732, 4.597, 5.513], [8.635, 9.6, 5.601], [7.416, 8.216, 9.536], [4.792, 9.524, 20.915], [9.135, 1.387, 14.415], [0.467, 6.324, 17.379], [5.896, 4.534, 15.752], [8.001, 3.101, 15.139], [7.561, 0.777, 22.675], [2.263, 9.522, 20.709], [1.021, 2.524, 22.297], [7.561, 7.78, 22.686], [1.46, 5.092, 15.182], [7.561, 4.273, 22.681], [5.118, 4.278, 22.723], [4.98, 7.973, 17.141], [5.118, 7.772, 22.726], [4.796, 2.526, 20.91], [6.429, 3.913, 18.469], [8.538, 0.761, 19.053], [8.862, 4.332, 18.99], [3.502, 4.417, 19.084], [3.764, 6.064, 14.398], [6.266, 2.525, 22.304], [10.04, 9.523, 20.918], [4.884, 4.454, 17.402], [3.726, 8.877, 13.743], [7.908, 2.567, 18.405], [5.119, 0.776, 22.726], [7.512, 6.033, 20.726], [6.265, 9.524, 22.307], [9.289, 2.592, 16.891], [3.22, 7.755, 18.998], [0.177, 1.121, 16.03], [1.016, 6.025, 22.3], [2.437, 2.464, 18.554], [2.262, 9.63, 18.58], [1.148, 1.068, 17.878], [3.678, 7.774, 21.194], [6.26, 6.025, 22.307], [8.995, 9.871, 16.575], [6.293, 2.439, 14.204], [8.925, 7.776, 21.208], [2.096, 1.095, 15.413], [7.511, 9.526, 20.722], [7.698, 5.986, 18.576], [4.795, 6.026, 20.907], [10.373, 4.278, 22.728], [8.604, 4.865, 15.894], [2.314, 7.778, 22.673], [6.216, 9.253, 17.901], [10.041, 6.028, 20.914], [2.048, 5.913, 18.603], [8.082, 9.418, 18.339], [3.432, 0.751, 19.123], [3.681, 4.276, 21.192], [0.479, 2.974, 15.039], [6.8, 10.317, 14.7], [2.268, 2.527, 20.709], [3.68, 2.808, 17.03], [2.314, 4.271, 22.666], [2.611, 9.662, 15.054], [3.683, 0.775, 21.192], [8.929, 4.276, 21.206], [10.374, 0.776, 22.726], [10.044, 2.528, 20.914], [1.02, 9.522, 22.299], [8.65, 7.709, 19.227], [8.931, 0.776, 21.204], [2.314, 0.772, 22.663], [8.99, 7.827, 14.662], [10.29, 8.023, 16.323], [2.265, 6.031, 20.713], [10.372, 7.773, 22.73], [7.516, 2.53, 20.72], [8.292, 7.185, 17.015], [8.62, 9.806, 14.492], [4.927, 4.225, 13.953], [6.881, 1.831, 16.53], [0.56, 8.914, 17.974], [10.484, 4.434, 16.596], [4.924, 7.407, 13.303], [5.776, 7.578, 15.395], [1.176, 4.045, 18.192], [6.774, 5.492, 13.533], [3.424, 2.003, 15.551], [1.842, 3.666, 14.638], [5.765, 6.346, 18.065], [5.32, 1.299, 11.683], [3.301, 3.238, 14.529], [1.748, 7.668, 15.401], [10.145, 2.552, 12.91], [3.301, 6.051, 16.909], [7.538, 6.527, 15.197]]}, "run_times": ["melt and quench of 2 cells with the learned potential PET-MAD, 64 runs (163 atoms): 2,626 to 5,977 s each on 4 vCPUs (AMD EPYC, Intel Xeon).", "r²SCAN relaxation, 128 runs (163 atoms): 97 to 1,027 s each on 16 vCPUs (AMD EPYC, Intel Xeon).", "HSE06 single point, 4 runs (163 atoms): 608 to 987 s each on 16 vCPUs (AMD EPYC, Intel Xeon)."]}